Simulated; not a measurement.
{"formula": "Tm2Re3Si5", "space_group": "P4/mnc", "property": "orbital make-up of the electronic states", "method": {"name": "r²SCAN, with Löwdin's projections of the states", "program": "our DFT code", "known_error": "In our tests on 61 crystals, our DFT code and VASP agreed within 0.05 eV on a centre and 1 point on a share nine times in ten, but another choice of orbitals often changes a share by 10 to 60% of itself, and typically moves a centre by 0.1 eV, or by 0.3 for an early metal's d and 0.7 for a metal's p."}, "notes": ["Our DFT code projects the states on free atoms' orbitals, made orthogonal by Löwdin's method, and our own script averages over energy, so counts and shares are approximate.", "A shell's centre is the mean energy of the middle 80% of its filled states, over all its element's atoms, and its marks are the means around their 10% and 90% points. Its count includes its share of the bonds, so a formally empty shell has one too.", "Energies are from the Fermi level, and states are counted down to −12 eV, or −17 for Tm 5d and Si 3p. A shell may have gaps between its marks, so its centre is a mean and needn't be a level. Weight in a distant band can pull a mark far out, and the centre too.", "Densities of states are of both spins, and are converged to about 5%, except beside narrow peaks and in dips. Those at the Fermi level are averaged over about 0.1 eV, so beside a steep edge they take in its tail.", "The rest of the states lies in shells that aren't named, such as most elements' outer s, or in no orbital, as between the atoms. Most metals' empty p shells aren't projected on, so their neighbours' counts and shares take in part of that weight.", "The d shell of Tm is wide enough to take in part of the neighbours' states, so its weight in the filled states and at the Fermi level can be too high.", "These states are calculated without spin–orbit coupling, which would split Re 5d.", "The remaining notes are on the crystal's structure and ground state.", "Tm is calculated as trivalent, with its 4f electrons held in the core, so their moment and levels are left out. Its PAW file is pslibrary's, regenerated with an added f projector that was set by agreement with VASP.", "The ground state's values with spin–orbit coupling are our DFT code's without it, plus the changes that VASP finds in r²SCAN, since our DFT code can't add it with our PAW files that hold 4f electrons in the core."], "structure": {"cell": {"a": 10.919, "c": 5.439}, "sites": [["Tm", "8h", 0.0784, 0.2376, 0], ["Re", "4d", 0, 0.5, 0.25], ["Re", "8h", 0.3531, 0.6241, 0], ["Si", "4e", 0, 0, 0.2411], ["Si", "8g", 0.1724, 0.6724, 0.25], ["Si", "8h", 0.1865, 0.4723, 0]], "relaxed_in": "r²SCAN", "starting_structure": "a calculated one from the Materials Project"}, "values": {"filled_shells": {"Tm 5d": {"electrons_per_atom": 2.3, "centre_eV": -3.19, "lower_mark_eV": -8.3, "upper_mark_eV": -0.8}, "Re 5d": {"electrons_per_atom": 6.3, "centre_eV": -2.92, "lower_mark_eV": -6.3, "upper_mark_eV": -0.8}, "Si 3p": {"electrons_per_atom": 2.8, "centre_eV": -4.23, "lower_mark_eV": -8.4, "upper_mark_eV": -1.4}}, "states_at_the_fermi_level_per_eV_per_atom": 0.36, "mean_states_per_eV_per_atom_in_ranges_from_the_fermi_level": {"−1.5 to 0 eV": 0.53, "−0.3 to 0 eV": 0.33, "0 to 0.3 eV": 0.4, "0 to 1.5 eV": 0.36}, "shares_at_the_fermi_level_percent": {"Re 5d": 53, "Tm 5d": 19, "Si 3p": 19, "the rest": 9}, "states_at_the_fermi_level_per_eV_per_atom_of_its_element": {"Tm 5d": 0.35, "Re 5d": 0.64, "Si 3p": 0.14}}, "ground_state": {"method": "r²SCAN", "program": "our DFT code", "energy_above_hull_meV_per_atom": 0, "magnetic_order_without_4f_moments": "none"}, "notes_on_the_results": {"notes": ["Within 1.5 eV of the Fermi level the density of states, per eV and atom and averaged over about 0.1 eV, is highest (0.83) at −1.35 eV. Within 1.5 eV of the Fermi level it is lowest (0.17) at +1.30 eV."]}, "run_times": {"this_property": ["Our DFT code, r²SCAN single point with density of states (40 atoms, 112 k-points, 432-point k-mesh for the density of states): 1.9 min on 16 vCPUs (AMD EPYC)."]}}